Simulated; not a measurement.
{"formula": "CuCrO2", "space_group": "P6_3/mmc", "property": "surface energy and band edges", "of": {"face": "(1 1 -2 0)", "termination": "CuCrO2, with CuCrO2 at 1.49 Å beneath it as cut"}, "method": {"name": "r²SCAN+U (U = 1 eV on Cr) on a slab, with HSE06 for the band edges that are marked so", "program": "dft", "known_error": "Magnets with a gap are untested, and on ten faces of other crystals ionisation energies were on average 0.8 eV too low in r²SCAN and 0.4 eV off in HSE06, and up to 1.7 and 1.1 too low. No slab in those tests had a U."}, "notes": ["The slab was started in the crystal's magnetic order, and no other was tried at the face.", "The band edges are the crystal's own, and leave out the face's states in the gap.", "The moments are sizes, for each element's outermost atoms, however deep those lie. Each is within a sphere whose radius is about 0.4 of its atom's shortest bond, so a change in that bond at the face changes the value by that alone.", "The cut breaks 13.6 Cr–O (1.99 Å) bonds per nm², for the two new faces together.", "With a U, the d or f electrons at a face may have several states, and no other was sought.", "The slab is bare and stoichiometric. A learned potential (PET-OMat) chose its cut and starting positions, from which r²SCAN+U relaxed it, with its middle held. A reconstruction may have been missed.", "The remaining notes are on the crystal's structure and ground state.", "In our tests on oxides, the gap in r²SCAN with a U missed measured ones by 0.5 eV on average, and was about as often too wide as too narrow.", "r²SCAN+U can choose the wrong magnetic order, or give one to a crystal that really has none."], "caution": "The crystal's structure or ground state is in some doubt; see the notes after the results.", "values": {"surface_energy_J_per_m2": 1.57, "ionisation_energy_eV": 4.74, "electron_affinity_eV": 2.6, "ionisation_energy_hse06_eV": 5.37, "electron_affinity_hse06_eV": 2.0, "gap_at_face_eV": 1.38, "empty_surface_states_below_conduction_bottom_eV": 0.76, "tensile_surface_stress_averaged_over_directions_N_per_m": 0.4, "outer_atoms_move_out_from_slab_middle_A": {"Cr": -0.17, "O": -0.05, "Cu": -0.18}, "moment_within_spheres_of_topmost_atoms_μB": {"Cr": 2.34}, "their_moment_within_spheres_in_the_crystal_μB": {"Cr": 2.44}}, "structure": {"cell": {"a": 2.972, "c": 11.398}, "sites": [["Cu", "2c", "1/3", "2/3", 0.25], ["Cr", "2a", 0, 0, 0], ["O", "4f", "1/3", "2/3", 0.0888]], "relaxed_in": "r²SCAN+U (U = 1 eV on Cr)", "starting_structure": "a measured one from the Crystallography Open Database", "slab": {"atoms": 96, "thickness_A": 17.8, "surface_cell": {"a": 5.16, "b": 11.4, "gamma": 90.0}}}, "ground_state": {"method": "r²SCAN+U", "program": "dft", "energy_above_hull_meV_per_atom": 0, "magnetic_order": "antiferromagnetic"}, "notes_on_the_results": {"notes": ["Another cut of this face gives 1.58 J/m².", "The remaining notes are on the crystal's structure and ground state.", "In its magnetic order, a distortion strains the crystal by up to 0.3% and shifts atoms by up to 0.02 Å, which is averaged out in the structure that is given."]}, "run_times": {"this_property": ["The learned potential PET-OMat, first guess at the structure, which DFT may not use (32 atoms): 9 s on 4 vCPUs (Intel Xeon).", "The learned potential PET-OMat, screening and relaxations of candidate slabs, 5 runs: from 10 s (at most 96 atoms) to 4.5 min (at most 177 atoms, 4 faces) on 16 vCPUs, summing to 12 min.", "r²SCAN+U relaxation in a fixed cell, 10 runs (spin-polarised, cell with vacuum): from 71 s (64 atoms, 8 k-points, 4 steps) to 7.8 min (224 atoms, 4 k-points, 4 steps) on 16 vCPUs (AMD EPYC), summing to 33 min.", "r²SCAN+U single point, 16 runs (spin-polarised): from 22 s (32 atoms, 40 k-points) to 13 min (224 atoms, 10 k-points, cell with vacuum) on 16 vCPUs, summing to 50 min.", "r²SCAN+U single point with band energies, 5 runs (spin-polarised, cell with vacuum): from 2.7 min (96 atoms, 8 k-points, bands at 18 k-points) to 21 min (224 atoms, 10 k-points, bands at 14 k-points) on 16 vCPUs (AMD EPYC), summing to 50 min.", "r²SCAN+U single point with band energies (32 atoms, 24 k-points, bands at 1 k-point, spin-polarised): 44 s on 4 vCPUs (AMD EPYC).", "HSE06 single point with band energies (32 atoms, 24 k-points, bands at 5 k-points, spin-polarised): 1.9 min on 16 vCPUs (AMD EPYC).", "HSE06 single point, 3 runs (64 atoms, 6 k-points, spin-polarised, cell with vacuum): 6.3 to 7.5 min each on 16 vCPUs (AMD EPYC), summing to 21 min.", "Together these used 45 vCPU-hours.", "These runs were for 5 cuts of its faces together."]}}